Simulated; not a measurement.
{"formula": "Ag2SnSe3", "space_group": "Fdd2", "property": "relaxed structure and formation energy", "method": {"name": "r²SCAN+rVV10", "program": "dft", "known_error": "On compounds with a large volume per atom in our tests, it missed measured formation enthalpies by 0.06 eV per atom and volumes by 1.7% on average. Its competing phases and elements may have used one too. Put on one zero, their energies agreed within 0.13 meV per atom in nine of ten, but about one magnetic run in fifty ended in another state."}, "notes": ["The values with spin–orbit coupling rest on a further run, with no atom moved. All the others leave it out.", "The hull is built from a list of measured and predicted phases of these elements, in the same method. Most of those were relaxed by a learned potential and then loosely by DFT, which in a few left the potential's cell as it was.", "In our tests the cohesive energies of 22 transition metals missed by 0.4 eV per atom on average, and a compound carries its elements' errors in proportion.", "A label such as Ag1 counts that element's sites, in the structure's order.", "The formation energy is relative to fcc Ag, grey Sn and trigonal Se.", "r²SCAN+rVV10 puts Cu's and Ag's filled d levels too high, so such a compound's gap is typically 0.6 to 1.1 eV too narrow, and can close."], "caution": "Some of these results are doubtful; see the notes after them.", "values": {"formation_energy_eV_per_atom": -0.268, "energy_above_hull_meV_per_atom": 18, "cohesive_energy_eV_per_atom": 3.25, "band_gap_eV": 0.37, "gap_is_direct": false, "least_direct_gap_eV": 0.61, "density_g_per_cm3": 6.02, "volume_Å3_per_atom": 26.28, "magnetic_order": "none", "formation_energy_with_spin_orbit_eV_per_atom": -0.265, "band_gap_with_spin_orbit_eV": 0.36, "least_direct_gap_with_spin_orbit_eV": 0.61, "dimensions_of_bonding": 3, "is_polar": true, "nearest_neighbours_Å": {"Sn–Se": 2.52, "Ag–Se": 2.55}, "neighbours": {"Ag1": "4 Se (2 at 2.60 and 2 at 2.82 Å) and 2 Ag at 3.20 Å [AgSe₄, with angles of 95, 98, 113 and 137°]", "Ag2": "4 Se (2 at 2.57 and 2 at 2.76 Å) and 2 Ag at 2.95 Å [AgSe₄, with angles of 89, 96, 100 and 157°]", "Ag3": "4 Se at 2.55 to 3.03 Å and 2 Ag at 2.95 and 3.20 Å [AgSe₄, with angles of 84 to 154°]", "Sn": "4 Se (2 at 2.52 and 2 at 2.61 Å) [SnSe₄ tetrahedron, angles 102 to 118°]", "Se1": "2 Sn at 2.61 Å and 2 Ag at 2.82 and 3.03 Å", "Se2 and Se3": "1 Sn at 2.52 Å and 3 Ag at 2.55 to 2.79 Å"}, "shortest_distances_of_other_pairs_Å": {"Ag–Sn": 3.78}, "lowest_mixture_of_other_formulas": [{"formula": "Ag8SnSe6", "space_group": "Pmn2_1", "share_of_atoms": 0.625, "formation_energy_eV_per_atom": -0.191, "structure_is_from": "the Materials Project"}, {"formula": "SnSe2", "space_group": "P-3m1", "share_of_atoms": 0.375, "formation_energy_eV_per_atom": -0.443, "structure_is_from": "the Materials Project"}], "energy_above_that_mixture_meV_per_atom": 18}, "measured": ["Measured on Ag2SnSe3 (phase not stated): band gap 0.81 eV (293 K, photoelectric gap, photoconductivity).", "Measured on Ag2SnSe3 (phase not stated): band gap 0.84 eV (77 K, photoelectric gap, photoconductivity).", "Measured on Ag2SnSe3 (phase not stated): band gap 0.81 eV (293 K, photoelectric measurements).", "Measured on Ag2SnSe3 (cubic): density 7.05 g/cm³ (synthesized at 6.5 GPa and 1000 C, X-ray density).", "Measured on Ag2SnSe3 (cubic): density 7.02 g/cm³ (synthesized at 6.5 GPa and 1000 C)."], "structure": {"cell": {"a": 8.654, "b": 26.114, "c": 11.165}, "sites": [["Ag", "8a", 0, 0, 0], ["Ag", "8a", 0, 0, 0.4082], ["Ag", "16b", 0.0912, 0.1908, 0.4692], ["Sn", "16b", -0.0194, 0.3372, 0.468], ["Se", "16b", -0.0308, 0.4189, 0.3344], ["Se", "16b", 0.0478, 0.0952, 0.363], ["Se", "16b", 0.0284, 0.2409, 0.8351]], "relaxed_in": "r²SCAN+rVV10", "before_relaxation": {"source": "a calculated one from the Alexandria database", "space_group": "Fdd2", "cell": {"a": 8.691, "b": 26.241, "c": 12.05}, "sites": [["Ag", "8a", 0, 0, 0], ["Ag", "8a", 0, 0, 0.4819], ["Ag", "16b", 0.0181, 0.1733, 0.4888], ["Sn", "16b", 0.0143, 0.3344, 0.4913], ["Se", "16b", 0.0029, 0.4169, 0.361], ["Se", "16b", 0.006, 0.0868, 0.3734], ["Se", "16b", 0.0074, 0.2442, 0.867]]}}, "notes_on_the_results": {"notes": ["DFT reaches this structure both by itself and after a learned potential has taken the relaxation's first steps. No distortion of lower symmetry was looked for, except any that an order of spins or orbitals brings, so the crystal may be unstable against one.", "With a gap as narrow as this crystal's, r²SCAN+rVV10 can put the wrong valley lowest, as it does in Ge.", "The crystal's relaxation moved far from the starting structure.", "Through its 4 Se, Ag1 shares corners with 6 Ag (Ag–Se–Ag 77 to 112°) and 6 Sn. Through its 4 Se, Ag2 shares corners with 8 Ag (Ag–Se–Ag 70 to 144°) and 4 Sn. Through its 4 Se, Ag3 shares corners with 7 Ag (Ag–Se–Ag 70 to 144°) and 5 Sn. Through its 4 Se, Sn shares corners with 10 Ag and 2 Sn (Sn–Se–Sn 102°).", "Another structure of this formula, one built by analogy in space group Cc, is level with the crystal, and its volume is about 2% smaller.", "No moments survive from a start with parallel spins.", "The band gap is indirect, from a point near k = (0.05, 1, 1) to Γ. The least direct gap lies at Γ. Here k is in the reciprocal axes of the conventional cell."]}, "run_times": {"relaxation_and_ground_state": ["The learned potential PET-MAD, first guess at the structure, which DFT may not use (24 atoms): 21 s on 4 vCPUs (AMD EPYC).", "r²SCAN+rVV10 single point, 5 runs (24 atoms): from 24 s (25 k-points, spin-polarised, light settings) to 34 s (25 k-points, spin-polarised) on 16 vCPUs (AMD EPYC), summing to 2.4 min.", "r²SCAN+rVV10 single point, 2 runs (24 atoms, 25 k-points): 41 s (light settings) and 55 s on 4 vCPUs (AMD EPYC).", "r²SCAN+rVV10 relaxation, 3 runs (24 atoms): from 19 s (25 k-points, 2 steps) to 51 s (15 k-points, 8 steps) on 16 vCPUs (AMD EPYC), summing to 2.0 min.", "r²SCAN+rVV10 single point with band energies, 3 runs (24 atoms, 48 k-points): from 33 s (bands at 10 k-points) to 60 s (bands at 63 k-points) on 16 vCPUs (AMD EPYC), summing to 2.2 min.", "r²SCAN+rVV10+SOC single point with band energies (24 atoms, 25 k-points, bands at 12 k-points): 1.7 min on 16 vCPUs (AMD EPYC).", "Together these used 2.3 vCPU-hours."]}}